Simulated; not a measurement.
{"formula": "La3In4", "space_group": "Immm", "property": "electric field gradients and quadrupole couplings", "method": {"name": "r²SCAN", "program": "dft", "known_error": "In our tests on 74 crystals, none a known magnet or with a U, 83 quadrupole couplings lay typically 10% from the measured ones, but small ones can be far off, and in four salts with nearly degenerate d orbitals Fe's Mössbauer splittings were mostly 1.6 to 3 times too large."}, "notes": ["The gradients are for atoms at rest. Vzz is the tensor's principal value of largest size. A coupling is the size of eQVzz/h, for the isotope's tabulated quadrupole moment Q (Stone, IAEA, INDC(NDS)-0833, 2021). A site's number counts its element's sites in the structure's order.", "Spin–orbit coupling is left out, which can move the gradients at and beside In. In our tests it moved some heavy elements' by next to nothing, and Bi's in Bi₂Se₃ by over half.", "The gradients are those of the magnetic state, whose order, uneven filling of the orbitals or slight distortion can give a site a gradient or an asymmetry that the structure's symmetry forbids. Where it makes a site's atoms differ, the largest is given. An NQR line leaves out the hyperfine field of that order, which would split it."], "caution": "Some of these results are doubtful; see the notes after them.", "structure": {"cell": {"a": 4.655, "b": 4.643, "c": 20.653}, "sites": [["La", "2a", 0, 0, 0], ["La", "4j", 0.5, 0, 0.3126], ["In", "4i", 0, 0, 0.4331], ["In", "4j", 0.5, 0, 0.1462]], "relaxed_in": "r²SCAN", "starting_structure": "a calculated one from the Alexandria database"}, "values": {"sites": {"La1": {"Vzz_1e21_V_per_m2": -3.16, "asymmetry": 0.84, "isotope": "139La", "quadrupole_coupling_size_MHz": 15.8, "highest_NQR_line_MHz": 3.12}, "La2": {"Vzz_1e21_V_per_m2": 1.13, "asymmetry": 0.83, "isotope": "139La", "quadrupole_coupling_size_MHz": 5.62, "highest_NQR_line_MHz": 1.12}, "In1": {"Vzz_1e21_V_per_m2": 1.53, "asymmetry": 0.56, "Vzz_axis": "along b", "isotope": "115In", "quadrupole_coupling_size_MHz": 28.5, "highest_NQR_line_MHz": 4.63}, "In2": {"Vzz_1e21_V_per_m2": -1.22, "asymmetry": 0.68, "Vzz_axis": "along a", "isotope": "115In", "quadrupole_coupling_size_MHz": 22.8, "highest_NQR_line_MHz": 3.65}}}, "ground_state": {"method": "r²SCAN", "program": "dft", "energy_above_hull_meV_per_atom": 37, "magnetic_order": "ferromagnetic", "kind_of_order_is_decided_in_this_method": false}, "notes_on_the_results": {"notes": ["By Löwdin's projections, In1's p orbital along the axis of Vzz holds 0.75 electrons, and the two across it 0.80 each on average; In2's p orbital along the axis of Vzz holds 0.86 electrons, and the two across it 0.79 each on average. These counts move charge from anions to cations, so they compare only between sites with like neighbours, and to about 0.03 electron. In our tests an imbalance of under 0.2 electron followed the gradient poorly.", "At La1 and La2, a coarser mesh of k-points may change the gradient by up to a quarter, or by 0.04 × 10²¹ V/m² where it is small.", "Where the asymmetry is near 1, Vzz's sign and axis say little.", "The remaining notes are on the crystal's structure and ground state.", "The crystal's relaxation moved far from the starting structure.", "The magnetic order is undecided, since the lowest states are too close to rank with confidence. DFT often gives a metal weak moments that the real one lacks, so this one's may not be real."]}, "run_times": {"this_property": ["r²SCAN single point with electric field gradients, 2 runs (7 atoms, spin-polarised): 55 s (800 k-points) and 1.8 min (1,944 k-points) on 16 vCPUs (AMD EPYC).", "r²SCAN single point (7 atoms, 432 k-points, spin-polarised): 50 s on 16 vCPUs (AMD EPYC).", "Together these used 57 vCPU-minutes."]}}